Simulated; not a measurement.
{"title": "Infrared bands before and after a step. First ligand exchange, on Si(111), with one OH on each top Si atom: SiMe₃(NMe₂) binds at O–H and loses NMe₂ as HNMe₂", "sort": "first ligand exchange", "process": "Steps of this sort occur in an inhibitor's adsorption for area-selective deposition. These molecules and this surface are one of many combinations that were calculated for comparison, and need not be a working process.", "equation": "O–H* + SiMe₃(NMe₂) → O–SiMe₃* + HNMe₂", "notation": "A star marks what is bound to the surface. Me is methyl and NMe₂ is dimethylamido.", "surface": "Si(111), with one OH on each top Si atom", "molecules": ["SiMe₃(NMe₂), (dimethylamino)trimethylsilane (DMATMS)", "HNMe₂, dimethylamine"], "series": [{"series": "on several surfaces: SiMe₃(NMe₂) binds at X–H and loses NMe₂ as HNMe₂", "what_changes": "the surface", "here": "Si(111), with one OH on each top Si atom"}], "method": {"structures": "The slab was cut from the bulk crystal, with 3 bilayers and an H-capped back. The lowest bilayer and its H are held. The best arrangements from annealing with the learned potential PET-MAD-S were at most 0.01 eV lower in DFT. The cell has r²SCAN+rVV10's own lattice constants. The full, ordered layer is an idealised ending. A learned potential (or in a few steps a rule) proposed the step's product, and r²SCAN+rVV10 in our DFT code relaxed it and the surface before the step. Lower forms may exist. The periodic cell is 11.53 by 11.53 Å at 120°, with about 10 Å of vacuum along z. For this record each method relaxed all but the 27 held atoms again, in that same cell, by our quasi-Newton optimiser on VASP's forces, to 0.015 eV/Å unless a doubt says otherwise.", "dft": "Plane-wave PAW DFT in VASP 6.6.1, with a cutoff of 520 eV, a 2×2 mesh of k-points shifted from Γ by 0.5 and 0.5 of a step, Gaussian smearing of 0.01 eV, a dipole correction, and no spin unless a note says so. A value is r²SCAN+rVV10's unless it names another method.", "vibrations": "Each method's force constants are from central differences of its forces, at ±0.03 Å, or ±0.015 Å for an H on C, N, O, F or another H. Only the atoms whose positions are listed move: the added and the reacting groups, some other groups whose bond to H the step stretches, shortens or turns, and some of the atoms that hold them. The others are held in place, and atoms that a translation of the slab relates share their constants.", "bands": "A band gathers nearby modes with one assignment, and gives their summed intensity and their mean wavenumber, weighted by the intensities of r²SCAN+rVV10's modes. Another method's modes, and those with every moving H replaced by D, are matched by overlap, and left out where that is poor. Modes under 300 cm⁻¹ aren't given, nor the slab's own, nor most that are dark because like groups move out of phase. A band's coupling is the kinetic energy that the held neighbours would have as free masses, as a share of its own. It's stated from 4%, where the band is less sure, and the band is left out from 8%, or from 30% for a ligand's own motion. Some that are given still lie among the slab's own phonons, and would mix with them.", "assignments": "Our code makes the assignments, by each bond's share of the potential energy and the bends' kinetic energies. Shares are rough for bends, and for bonds in a ring or a bridge, so a name with a share under half is unsure too. “On” lists a group's bonded neighbours, and a dash says nothing of a bond's order. Symmetric and antisymmetric compare a bridge's bonds to like atoms, and otherwise the like bonds of the atom that is named first. A group is called hydrogen-bonded if its H points towards a C, N, O or F within 2.2 Å, and weakly so within 2.6 Å. Those limits are 2.3 and 2.9 Å for a heavier chalcogen or halogen, and 1.8 and 2.05 Å for a hydride. A force constant is the Cartesian one between the bond's two atoms, along the bond, and not a valence one.", "intensities": "An intensity is the usual double-harmonic one, per mole of cells, for only the named directions of the field. The normal one is from the slope of the whole cell's dipole, so it includes the slab's screening, and is that for a field in the vacuum. That slope is found from the forces in fields of ±0.1 V/Å. The in-plane one sums both directions, from PBEsol's Born charges by perturbation theory, with no dipole correction. These are rough on so few k-points, and what their sum misses zero by is taken off the slab's own heavy atoms. ", "anharmonicity": "“With anharmonicity” is an estimate for stretches of H, which takes each bond as a Morse oscillator whose exponent is from DFT's forces at ±0.06 Å, with one exponent for all of a carbon's H. It's rough for hydrogen-bonded groups."}, "known_errors": ["Against 31 measured bands of groups on semiconductors, r²SCAN+rVV10's wavenumbers (with anharmonicity for stretches of H, and otherwise harmonic) are a median 0.6% off, or 12 cm⁻¹, with 12 too high. 30 are within 6%, and the worst is 7% off. Of 23 differences of 20 cm⁻¹ or more between like bands, 23 have the right sign, and their median error is 30%. That passed our marks, which were a median of 2.5%, nine in ten within 6%, four signs in five, and differences to 50%.", "Intensities weren't checked on surfaces. In 21 measured bands of 8 small gases, r²SCAN+rVV10's are a median 18% off, and lie between 0.7 and 1.6 times the measured ones, which are themselves unsure by 10 to 20%.", "On 10 structures, letting one more shell of atoms move moved the bands above 1200 cm⁻¹ by a median of under 0.1% (at most 0.9%), and moved or split the lower ones by a median 0.7% (at most 7.4%). The former's intensities of over 10 km/mol changed by a median of under 1% (at most 87%).", "On 10 structures, a cutoff of 800 eV with finer grids (or on a metal a finer k-mesh and semicore shells) moved the bands above 1200 cm⁻¹ by a median 0.4% (at most 0.9%), and moved or split the lower ones by a median 0.2% (at most 2.1%). The former's intensities of over 10 km/mol changed by a median 3% (at most 25%).", "Wavenumbers are unscaled, and are for this one structure at rest, with its periodic images moving in phase. Overtones, Fermi resonances, line widths, temperature, other conformers and sites, and coupling to groups that are held are all left out."], "before_the_step": {"moving_atoms": "Si₅H₅O₅", "modes_given": "17 of 45", "bands": [{"assignment": "O–H stretch of OH on Si", "at": "O64 O68 O70 O72 O80", "modes": 5, "harmonic_per_cm": {"r²SCAN+rVV10": 3768, "rev-vdW-DF2": 3633, "PBEsol": 3664}, "with_anharmonicity_per_cm": 3580, "harmonic_with_D_per_cm": 2743, "bond_Å": {"r²SCAN+rVV10": 0.964, "rev-vdW-DF2": 0.976, "PBEsol": 0.975}, "force_constant_eV_per_Å2": 48.8}, {"assignment": "bend of OH on Si", "at": "O64 O68 O70 O72 O80", "modes": 5, "harmonic_per_cm": {"r²SCAN+rVV10": 931, "rev-vdW-DF2": 914, "PBEsol": 905}, "range_per_cm": [908, 931], "harmonic_with_D_per_cm": 687}, {"assignment": "Si–O stretch of OH on Si", "at": "O64 O68 O70 O72 O80", "modes": 5, "harmonic_per_cm": {"r²SCAN+rVV10": 833, "rev-vdW-DF2": 798, "PBEsol": 813}, "range_per_cm": [795, 833], "harmonic_with_D_per_cm": 834, "bond_Å": {"r²SCAN+rVV10": 1.672, "rev-vdW-DF2": 1.688, "PBEsol": 1.68}, "force_constant_eV_per_Å2": 22.8}, {"assignment": "torsion of OH on Si", "at": "O64 O68 O70 O80", "coupling_percent": 7, "modes": 2, "harmonic_per_cm": {"r²SCAN+rVV10": 330, "rev-vdW-DF2": 331, "PBEsol": 321}, "range_per_cm": [329, 336], "harmonic_with_D_per_cm": 257, "normal_intensity_km_per_mol": {"r²SCAN+rVV10": 0.1, "rev-vdW-DF2": 0.1, "PBEsol": 0.1}}], "agreement": "rev-vdW-DF2's wavenumbers lie a mean 2.3% below r²SCAN+rVV10's, and it agrees on the order of 1 of 1 pair of bands 20 to 200 cm⁻¹ apart. PBEsol's wavenumbers lie a mean 2.7% below r²SCAN+rVV10's, and it agrees on the order of 1 of 1 pair of bands 20 to 200 cm⁻¹ apart.", "positions_Å": "Si46 3.84 4.40 13.29; Si48 5.77 1.07 13.29; Si49 7.69 4.40 13.29; Si50 5.77 7.73 13.29; Si54 7.69 11.06 13.29; O64 3.84 4.29 14.96; H65 3.85 5.13 15.43; O68 5.77 0.96 14.96; H69 5.79 1.80 15.42; O70 7.69 4.28 14.96; H71 7.69 5.12 15.43; O72 5.77 7.62 14.96; H73 5.78 8.46 15.42; O80 7.69 10.94 14.96; H81 7.70 11.78 15.43"}, "after_the_step": {"moving_atoms": "Si₆C₃H₁₃O₅", "modes_given": "41 of 81", "bands": [{"assignment": "O–H stretch of weakly hydrogen-bonded OH on Si", "at": "O70", "share_percent": 62, "mixed_with": "O–H stretch of OH on Si (38%)", "modes": 1, "harmonic_per_cm": {"r²SCAN+rVV10": 3762, "rev-vdW-DF2": 3631, "PBEsol": 3626}, "with_anharmonicity_per_cm": 3570, "harmonic_with_D_per_cm": 2739, "bond_Å": {"r²SCAN+rVV10": 0.964, "rev-vdW-DF2": 0.975, "PBEsol": 0.977}, "force_constant_eV_per_Å2": 48.5, "hydrogen_bond": "2.53 Å from H to C"}, {"assignment": "O–H stretch of OH on Si", "at": "O64 O68 O80", "modes": 3, "harmonic_per_cm": {"r²SCAN+rVV10": 3756, "rev-vdW-DF2": 3619, "PBEsol": 3622}, "range_per_cm": [3749, 3760], "with_anharmonicity_per_cm": 3565, "harmonic_with_D_per_cm": 2735, "bond_Å": {"r²SCAN+rVV10": 0.965, "rev-vdW-DF2": 0.976, "PBEsol": 0.977}, "force_constant_eV_per_Å2": 48.5}, {"assignment": "antisymmetric C–H stretch of CH₃ on Si", "at": "C83 C87 C91", "modes": 6, "harmonic_per_cm": {"r²SCAN+rVV10": 3098, "rev-vdW-DF2": 3008, "PBEsol": 3031}, "range_per_cm": [3076, 3118], "by_field_per_cm": {"normal": 3092, "in_plane": 3100}, "with_anharmonicity_per_cm": 2970, "harmonic_with_D_per_cm": 2291, "normal_intensity_km_per_mol": {"r²SCAN+rVV10": 15, "rev-vdW-DF2": 15, "PBEsol": 9.6}, "in_plane_intensity_km_per_mol": {"PBEsol": 43}, "bond_Å": {"r²SCAN+rVV10": 1.094, "rev-vdW-DF2": 1.103, "PBEsol": 1.104}, "force_constant_eV_per_Å2": 30.1}, {"assignment": "symmetric C–H stretch of CH₃ on Si", "at": "C83 C87 C91", "modes": 3, "harmonic_per_cm": {"r²SCAN+rVV10": 3009, "rev-vdW-DF2": 2927, "PBEsol": 2938}, "range_per_cm": [3000, 3017], "by_field_per_cm": {"normal": 3015, "in_plane": 3007}, "with_anharmonicity_per_cm": 2882, "harmonic_with_D_per_cm": 2162, "normal_intensity_km_per_mol": {"r²SCAN+rVV10": 11, "rev-vdW-DF2": 10, "PBEsol": 10}, "in_plane_intensity_km_per_mol": {"PBEsol": 32}, "bond_Å": {"r²SCAN+rVV10": 1.094, "rev-vdW-DF2": 1.103, "PBEsol": 1.104}, "force_constant_eV_per_Å2": 30.0}, {"assignment": "antisymmetric deformation of CH₃ on Si", "at": "C83 C87 C91", "modes": 6, "harmonic_per_cm": {"r²SCAN+rVV10": 1460, "rev-vdW-DF2": 1420, "PBEsol": 1398}, "range_per_cm": [1434, 1472], "by_field_per_cm": {"normal": 1467, "in_plane": 1453}, "harmonic_with_D_per_cm": 1053, "normal_intensity_km_per_mol": {"r²SCAN+rVV10": 10, "rev-vdW-DF2": 9.7, "PBEsol": 12}, "in_plane_intensity_km_per_mol": {"PBEsol": 9.4}}, {"assignment": "umbrella of CH₃ on Si", "at": "C83 C87 C91", "modes": 3, "harmonic_per_cm": {"r²SCAN+rVV10": 1263, "rev-vdW-DF2": 1234, "PBEsol": 1204}, "range_per_cm": [1260, 1270], "by_field_per_cm": {"normal": 1270, "in_plane": 1261}, "harmonic_with_D_per_cm": 1005, "normal_intensity_km_per_mol": {"r²SCAN+rVV10": 23, "rev-vdW-DF2": 19, "PBEsol": 25}, "in_plane_intensity_km_per_mol": {"PBEsol": 85}}, {"assignment": "antisymmetric Si–O stretch of O on two Si", "at": "O72", "modes": 1, "harmonic_per_cm": {"r²SCAN+rVV10": 1089, "rev-vdW-DF2": 1046, "PBEsol": 1064}, "harmonic_with_D_per_cm": 1091, "bond_Å": {"r²SCAN+rVV10": 1.64, "rev-vdW-DF2": 1.654, "PBEsol": 1.648}, "force_constant_eV_per_Å2": 23.9}, {"assignment": "bend of OH on Si", "at": "O64 O68 O70 O80", "share_percent": 80, "modes": 4, "harmonic_per_cm": {"r²SCAN+rVV10": 931, "rev-vdW-DF2": 915, "PBEsol": 915}, "range_per_cm": [901, 937], "harmonic_with_D_per_cm": 684}, {"assignment": "rock of CH₃ on Si", "at": "C83 C87 C91", "share_percent": 73, "modes": 3, "harmonic_per_cm": {"r²SCAN+rVV10": 858, "rev-vdW-DF2": 841, "PBEsol": 831}, "range_per_cm": [848, 869], "by_field_per_cm": {"normal": 867, "in_plane": 856}, "harmonic_with_D_per_cm": 740, "normal_intensity_km_per_mol": {"r²SCAN+rVV10": 62, "rev-vdW-DF2": 47, "PBEsol": 69}, "in_plane_intensity_km_per_mol": {"PBEsol": 270}}, {"assignment": "Si–O stretch of OH on Si", "at": "O64 O68 O70 O80", "modes": 4, "harmonic_per_cm": {"r²SCAN+rVV10": 816, "rev-vdW-DF2": 782, "PBEsol": 796}, "range_per_cm": [783, 822], "harmonic_with_D_per_cm": 822, "bond_Å": {"r²SCAN+rVV10": 1.674, "rev-vdW-DF2": 1.691, "PBEsol": 1.684}, "force_constant_eV_per_Å2": 22.3}, {"assignment": "rock of CH₃ on Si", "at": "C83 C87 C91", "share_percent": 59, "mixed_with": "antisymmetric Si–C stretch of CH₃ on Si (30%)", "modes": 2, "harmonic_per_cm": {"r²SCAN+rVV10": 760, "rev-vdW-DF2": 745, "PBEsol": 737}, "range_per_cm": [749, 769], "harmonic_with_D_per_cm": 623, "normal_intensity_km_per_mol": {"r²SCAN+rVV10": 0.2, "rev-vdW-DF2": 0.8, "PBEsol": 0.2}, "in_plane_intensity_km_per_mol": {"PBEsol": 82}}, {"assignment": "antisymmetric Si–C stretch of CH₃ on Si", "at": "C83 C87 C91", "share_percent": 49, "mixed_with": "rock of CH₃ on Si (47%)", "modes": 2, "harmonic_per_cm": {"r²SCAN+rVV10": 690, "rev-vdW-DF2": 675, "PBEsol": 670}, "range_per_cm": [687, 692], "harmonic_with_D_per_cm": 553, "normal_intensity_km_per_mol": {"r²SCAN+rVV10": 0.0, "rev-vdW-DF2": 0.1, "PBEsol": 0.1}, "in_plane_intensity_km_per_mol": {"PBEsol": 1.5}, "bond_Å": {"r²SCAN+rVV10": 1.862, "rev-vdW-DF2": 1.873, "PBEsol": 1.867}, "force_constant_eV_per_Å2": 15.0}, {"assignment": "rock of CH₃ on Si", "at": "C83 C87 C91", "modes": 1, "harmonic_per_cm": {"r²SCAN+rVV10": 678, "rev-vdW-DF2": 669, "PBEsol": 655}, "harmonic_with_D_per_cm": 510, "normal_intensity_km_per_mol": {"r²SCAN+rVV10": 0.1, "rev-vdW-DF2": 0.1, "PBEsol": 0.0}, "in_plane_intensity_km_per_mol": {"PBEsol": 0.4}}, {"assignment": "symmetric Si–C stretch of CH₃ on Si", "at": "C83 C87 C91", "share_percent": 74, "mixed_with": "symmetric Si–O stretch of O on two Si (16%)", "modes": 1, "harmonic_per_cm": {"r²SCAN+rVV10": 653, "rev-vdW-DF2": 632, "PBEsol": 636}, "harmonic_with_D_per_cm": 577, "normal_intensity_km_per_mol": {"r²SCAN+rVV10": 1.3, "rev-vdW-DF2": 1.7, "PBEsol": 1.1}, "in_plane_intensity_km_per_mol": {"PBEsol": 0.5}, "bond_Å": {"r²SCAN+rVV10": 1.863, "rev-vdW-DF2": 1.874, "PBEsol": 1.869}, "force_constant_eV_per_Å2": 15.0}, {"assignment": "symmetric Si–O stretch of O on two Si", "at": "O72", "share_percent": 62, "mixed_with": "symmetric Si–C stretch of CH₃ on Si (22%)", "modes": 1, "harmonic_per_cm": {"r²SCAN+rVV10": 523, "rev-vdW-DF2": 504, "PBEsol": 510}, "harmonic_with_D_per_cm": 493, "normal_intensity_km_per_mol": {"r²SCAN+rVV10": 0.1, "rev-vdW-DF2": 0.0, "PBEsol": 0.0}, "in_plane_intensity_km_per_mol": {"PBEsol": 1.0}, "bond_Å": {"r²SCAN+rVV10": 1.641, "rev-vdW-DF2": 1.656, "PBEsol": 1.65}, "force_constant_eV_per_Å2": 23.5}], "strongest_left_out_for_their_coupling": ["torsion of OH on Si"], "agreement": "rev-vdW-DF2's wavenumbers lie a mean 2.8% below r²SCAN+rVV10's, and it agrees on the order of 23 of 23 pairs of bands 20 to 200 cm⁻¹ apart. PBEsol's wavenumbers lie a mean 3.0% below r²SCAN+rVV10's, and it agrees on the order of 23 of 23 pairs of bands 20 to 200 cm⁻¹ apart.", "positions_Å": "Si46 3.81 4.41 13.27; Si48 5.79 1.08 13.27; Si49 7.67 4.37 13.27; Si50 5.79 7.73 13.36; Si54 1.96 1.12 13.29; O64 3.69 4.31 14.94; H65 3.22 5.06 15.34; O68 5.83 1.00 14.94; H69 6.10 1.81 15.38; O70 7.65 4.12 14.93; H71 7.46 4.90 15.47; O72 5.86 7.64 14.99; O80 2.04 1.12 14.96; H81 2.29 1.97 15.34; Si82 5.80 7.69 16.63; C83 6.03 5.95 17.27; H84 7.09 5.65 17.28; H85 5.70 5.88 18.31; H86 5.47 5.21 16.69; C87 7.17 8.77 17.28; H88 8.14 8.28 17.13; H89 7.05 8.93 18.35; H90 7.19 9.73 16.77; C91 4.14 8.33 17.17; H92 4.14 8.55 18.24; H93 3.35 7.60 16.98; H94 3.89 9.26 16.64"}, "difference_spectrum": {"about": "r²SCAN+rVV10's harmonic spectrum of the moving groups alone, after the step less before, for a field along the normal, with Gaussian lines 20 cm⁻¹ wide at half height. These are its largest peaks above 1000 cm⁻¹ that come from the bands given, each as the km/mol of one line of the same height. A band that only shifts makes a loss beside a gain, though one of the two can be too low or too weak to be listed. Gases aren't included. Nor are any groups that were held, whose intensities can change by as much or more, as an adsorbate screens or turns them.", "peaks": [{"per_cm": 3773, "mostly": "O–H stretch of OH on Si"}, {"per_cm": 3754, "mostly": "O–H stretch of OH on Si"}, {"per_cm": 3097, "gain": 10, "mostly": "antisymmetric C–H stretch of CH₃ on Si"}, {"per_cm": 3015, "gain": 9.7, "mostly": "symmetric C–H stretch of CH₃ on Si"}, {"per_cm": 1471, "gain": 8.1, "mostly": "antisymmetric deformation of CH₃ on Si"}, {"per_cm": 1270, "gain": 23, "mostly": "umbrella of CH₃ on Si"}, {"per_cm": 1089, "mostly": "antisymmetric Si–O stretch of O on two Si"}], "held_groups": "By PBEsol's forces in fields of ±0.1 V/Å, and with each bond as a local mode, the held bonds' stretches' summed normal intensity goes from 51 to 43 km/mol for 4 O–H."}, "run_times": ["r²SCAN+rVV10 relaxation in VASP, after a rough warm-up in PBEsol, 2 runs (81 to 93 atoms): 284 to 467 s each on 32 vCPUs (AMD EPYC, Intel Xeon).", "r²SCAN+rVV10 force constants and dipole derivatives by finite differences in VASP, after a rough warm-up in PBEsol, 18 runs (81 to 93 atoms): 1,058 to 4,320 s each on 32 vCPUs (AMD EPYC, Intel Xeon).", "r²SCAN+rVV10 forces in two fields along the normal in VASP, after a rough warm-up in PBEsol, 2 runs (81 to 93 atoms): 533 to 618 s each on 32 vCPUs (Intel Xeon).", "rev-vdW-DF2 relaxation in VASP, after a rough warm-up in PBEsol, 2 runs (81 to 93 atoms): 534 to 1,044 s each on 16 vCPUs (AMD EPYC).", "rev-vdW-DF2 force constants and dipole derivatives by finite differences in VASP, after a rough warm-up in PBEsol, 16 runs (81 to 93 atoms): 987 to 6,727 s each on 16 vCPUs (AMD EPYC, Intel Xeon).", "rev-vdW-DF2 forces in two fields along the normal in VASP, after a rough warm-up in PBEsol, 2 runs (81 to 93 atoms): 589 to 661 s each on 16 vCPUs (AMD EPYC, Intel Xeon).", "PBEsol relaxation in VASP, after a rough warm-up in PBEsol, 2 runs (81 to 93 atoms): 336 to 606 s each on 16 vCPUs (AMD EPYC).", "PBEsol force constants and dipole derivatives by finite differences in VASP, after a rough warm-up in PBEsol, 16 runs (81 to 93 atoms): 641 to 10,636 s each on 16 vCPUs (AMD EPYC).", "PBEsol Born charges by perturbation theory in VASP, after a rough warm-up in PBEsol, 2 runs (81 to 93 atoms): 1,315 to 2,029 s each on 16 vCPUs (AMD EPYC).", "PBEsol forces in two fields along the normal in VASP, after a rough warm-up in PBEsol, 2 runs (81 to 93 atoms): 378 to 586 s each on 16 vCPUs (AMD EPYC)."]}